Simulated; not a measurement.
{"film": "amorphous In–La oxide (In:La = 5:1)", "defect": "one added H", "series": "Added H atoms in amorphous In–La oxide (In:La = 5:1), from site to site", "method": "Plane-wave PAW DFT in our DFT code, at the one k-point (¼, ¼, ¼) and at the film's own fixed lattice. r²SCAN found the structures, with the middle of a smooth cutoff at 330 eV in the searches and then at 540 eV. HSE06, DD-PBE0 and HISS are single points at those structures, at 510 eV. DD-PBE0 has 1/ε∞ = 0.245 of exact exchange, by the film's calculated ε∞, and HISS is a double range-separated hybrid. An even number of electrons was relaxed without spin, and then tested for a lower magnetic state in r²SCAN, but in the hybrids only at saddles with a narrow gap. \"HSE06, relaxed\" is no single point, but has each structure converged again in HSE06. At each charge DFT relaxed starting structures about the site, and for a full shell that stayed there a learned potential proposed more. The lowest form at the site was taken, which needn't be the lowest in the cell. Where hops were searched, it then settled, step by step, into any lower minimum that it reaches with its electrons kept, either over less than 0.2 eV or, if that minimum is no hop away, by a way no higher than its lowest hop. Values are for the settled form unless they say otherwise. H was searched throughout one sphere, of radius 3.5 Å about an O, so its forms lie at different places. At +1 it's a hydroxyl. At −1 it was searched as H⁻ on metal, and separately as a hydroxyl beside two electrons that metals trap within 4.2 Å of the H, and a level takes the lower of those in each method unless it says otherwise. That second search mostly began by drawing two metals together as the O between them made way, or by making room for a lone pair on any Sn, Sb or Ge. It had no learned potential, hops or settling, so how fast its form arises is unknown, and charge 0 wasn't started from it. A hop moves an O or H by over 1.5 Å to another site, or changes what an H is bonded to. It keeps any trapped electrons at every minimum and saddle on its way, and in r²SCAN has a barrier back of at least 0.15 eV. Its barrier is r²SCAN's highest saddle over the start, with no zero-point energy or correction for images. Where it has several, those within 0.1 eV of that one were tested too, and some lower ones, as where its prefactor is large. Its rate adds the waiting time over any of them that lengthens the wait by a quarter or more in some method. An untested one may still be the slowest. A rate is along that one way, and counts no time in any minimum but the start. A hop's end may fall further. A single hop may be undone, so these aren't the activation energies of diffusion. Climbing-image nudged elastic bands (NEBs) ran towards the likeliest neighbouring minima. A saddle was sought at each hump, and any that converged was relaxed down both sides, until saddles, or NEBs with no hump, joined the two ends, or a few rounds had run. The lowest hops found are given, with each sort of end in turn. Rates are from harmonic transition-state theory with quantum modes and no thermal expansion, times Skodje and Truhlar's tunnelling factor for a parabolic barrier. A prefactor is one saddle's rate divided by exp(−barrier/kT), so it includes the zero-point energy, which the barrier leaves out. Every method's rate has r²SCAN's prefactor, in which any other mode within 15 cm⁻¹ of zero counts as 15. The modes are the whole cell's, at the lower cutoff. Structures and charges are r²SCAN's. A metal counts as bonded to O and to H within 2.65 and 2.45 Å for In and 3.2 and 2.9 Å for La. A bond to O is broken or made if it passes that by 0.15 Å on both sides. Coordinates are in Å from the O, the vacant site, the H or the middle of two H.", "film's_making": "The film is modelled by 6 cubic and periodic cells of 150 atoms, with no surface and no hydrogen of their own. They're fully oxidised (In at +3, La at +3), so no cation dopes them, and they have no carriers. A learned potential cooled each from a melt, at 30 K/ps from 1,900 to 700 K, at no pressure. Its cations began mixed at random, and cells so small can't show whether they would separate. r²SCAN relaxed the cells to zero pressure, though a cube keeps a shear stress, mostly of 1 to 2 GPa, and aged them: it put a vacancy (neutral, and +2) or a proton at each O, or a hydride beside each metal atom, relaxed, undid that and relaxed again, and kept forms that were over 0.04 eV lower with no O–O or metal–metal bond. A wider search can still find lower ones. A sputtered or ALD film isn't made so, and its structure may differ.", "known_errors": "A random sample of defects was repeated, across some tens of amorphous oxides of In or Sn with various other cations. At the same structures, 55 r²SCAN barriers differed in VASP by 0.04 eV (root mean square; 5% of their mean). Against the RPA at the same structures, 227 barriers differed by 14% of their mean in r²SCAN, 8% in HSE06, 7% in DD-PBE0 and 18% in HISS (root mean squares). On average r²SCAN's were 7% lower, and HISS's 7% higher. The following tests are of the same methods in amorphous In–Ga–Zn oxides, and not in this film. At 34 sites r²SCAN's search was repeated with twice the effort and another seed. Of their 50 lowest barriers, 37 stayed within 0.05 eV. The rest moved by a median of 24%, and three several-fold, mostly as the defect began in another form. At the full cutoff and with opposite finite differences, 12 hops' r²SCAN prefactors moved by 0.08 of a decade (root mean square; 20%), but the harmonic approximation itself wasn't tested. Converged again in cells eight times as large, in r²SCAN at the lower cutoff, 61 barriers moved by 0.10 eV (root mean square; 12% of their mean), and most where the defect rearranges the film widely. Nine more had saddles whose filled level lay over r²SCAN's conduction edge or within 0.3 eV of it, and at least four of those ionised. Even with their electrons kept at the defect, the nine fell by 25% on average (17% in HSE06 at those structures), and two by over 75%. ", "lab_check": "Nothing that this method gives for defects in this film has been checked against measurements. Against six measured amorphous oxides with Sn or Mg, HSE06's gaps were on average 31% too narrow, and HISS's and DD-PBE0's 12 and 15% off (root mean squares). What follows is of the same method in oxides of In, Ga and Zn alone. We found no measurement of single hops in a film, or of H⁻'s, so only H⁺'s long-range diffusion was tested. For H⁺ in crystalline In₂O₃, HSE06's diffusivity at 450 °C was 6 times the measured one, within our bar of 30 times, but its activation energy was 44% (0.21 eV) too high, which misses our bar of 25%. In amorphous InGaZnO₄, HSE06's diffusivity (a geometric mean of eight cells) was off from four measured ones by a factor of 12 (from the logarithms' root mean square), within the bar of 30, being about 12 times too low at 100 °C and 19 times too high at 400. Its activation energy was 54% (0.44 eV) over the slope through those four, which misses the bar of 25%, and the other methods' were 46 to 68% over. The search was widened after the first comparison, in which HSE06 had a factor of 14 and 61%. The four are from one study, by way of a later paper's figure, of films rich in H whose ratio we took to be 1:1:1, and don't lie on one line: deuterium's slope up to 200 °C is 0.89 eV, and H's from 300 °C is 1.29. In crystalline ZnO, where we set no bar as measured slopes disagree, HSE06's diffusivity at 300 °C was about 85 times two measured ones, which traps may lower. Models of films' anneals and transistors' drift that were built on like calculations have missed their tests against measurements.", "cell": {"atoms": "In50 La10 O90", "side_Å": 12.79, "film's_density_g/cm³": 6.82}, "site": "cell 5, site 84, an O that was chosen at random, apart from its cell's others", "charges": [{"charge": "+1", "start": {"hydrogen_is": "a hydroxyl", "hydrogen": [{"nearest_O_Å": 1.008, "next_O_Å": 1.58, "between_those_O_Å": 2.57, "nearest_O's_metals": "In at 2.10 Å (5 O), In at 2.29 Å (6 O), La at 2.63 Å (8 O)", "Bader_charge_e": 0.62}]}, "search": "15 relaxations at neighbouring places, 25 NEBs and 25 saddles", "hops": [{"hop": "the proton moves to another O", "saddles_on_the_way": 2, "H_moves_Å": [1.48], "film's_change": {"furthest_move": "O by 1.73 Å", "move_over_0.5_Å": "6 O and 1 In", "bonds_broken": "1 In–O and 2 La–O", "bonds_made": "3 In–O and 2 La–O"}, "saddle": {"its_unstable_mode_moves_most": "H", "hydrogen": [{"nearest_O_Å": 1.195, "next_O_Å": 1.27, "between_those_O_Å": 2.42, "nearest_O's_metals": "In at 2.12 Å (5 O), In at 2.13 Å (5 O), In at 2.34 Å (6 O)", "Bader_charge_e": 0.6}], "atoms_within_3.5_Å_of_the_moving_H_xyz": "H 0.00 0.00 0.00; O 0.23 -0.34 -1.12; O -0.64 0.59 0.93; In -1.69 1.01 -1.05; O 0.16 -2.42 0.79; In -1.32 -1.17 1.89; In 1.74 1.09 -1.59; O 0.09 2.40 -1.16; O 2.27 1.53 0.50; In 0.52 -2.41 -1.46; In 0.65 2.83 0.93", "imaginary_wavenumber_cm⁻¹": 989}, "end": {"hydrogen_is": "a hydroxyl", "hydrogen": [{"nearest_O_Å": 0.982, "next_O_Å": 1.95, "between_those_O_Å": 2.74, "nearest_O's_metals": "In at 2.15 Å (5 O), In at 2.18 Å (5 O), In at 2.46 Å (6 O)", "Bader_charge_e": 0.6}]}, "end_over_the_start_eV": {"r²SCAN": 0.5, "HSE06": 0.74, "DD-PBE0": 0.72, "HISS": 0.95, "HSE06, relaxed": 0.76}, "barrier_eV": {"r²SCAN": 0.71, "HSE06": 0.94, "DD-PBE0": 0.93, "HISS": 1.2, "HSE06, relaxed": 0.96}, "barrier's_range_across_methods": {"eV": 0.49, "percent_of_their_mean": 52}, "zero-point_change_eV": -0.18, "rates": {"100 °C": {"prefactor_THz": 9600.0, "log10_of_the_rate_per_second": {"r²SCAN": 6.4, "HSE06": 3.3, "DD-PBE0": 3.4, "HISS": -0.2, "HSE06, relaxed": 3.0}, "range_in_decades": 6.7, "H's_rate_over_D's": 2.3}, "250 °C": {"prefactor_THz": 3300.0, "log10_of_the_rate_per_second": {"r²SCAN": 8.7, "HSE06": 6.5, "DD-PBE0": 6.6, "HISS": 3.9, "HSE06, relaxed": 6.3}, "range_in_decades": 4.8, "H's_rate_over_D's": 2.0}, "400 °C": {"prefactor_THz": 2000.0, "log10_of_the_rate_per_second": {"r²SCAN": 10.0, "HSE06": 8.3, "DD-PBE0": 8.3, "HISS": 6.3, "HSE06, relaxed": 8.1}, "range_in_decades": 3.7, "H's_rate_over_D's": 1.8}}, "notes": ["Its prefactor is unusually large, as the modes are much softer at the saddle. The harmonic rate may be too high, or another of its saddles may limit it."]}, {"hop": "the proton moves to another O", "saddles_on_the_way": 4, "at_the_highest": "a rearrangement on the way", "H_moves_Å": [2.95], "film's_change": {"furthest_move": "O by 1.68 Å", "move_over_0.5_Å": "6 O and 1 In", "bonds_broken": "2 In–O and 3 La–O", "bonds_made": "2 In–O and 2 La–O"}, "saddle": {"its_unstable_mode_moves_most": "H", "hydrogen": [{"nearest_O_Å": 0.974, "next_O_Å": 1.94, "between_those_O_Å": 2.73, "nearest_O's_metals": "In at 2.13 Å (6 O), In at 2.48 Å (6 O), In at 2.51 Å (6 O), La at 3.02 Å (9 O)", "Bader_charge_e": 0.56}], "atoms_within_3.5_Å_of_the_moving_H_xyz": "H 0.00 0.00 0.00; O 0.97 -0.10 0.00; O -1.50 -0.88 0.86; O -1.21 1.18 -1.11; In 0.74 -2.04 0.84; In 0.11 0.07 -2.33; La -1.10 1.73 1.22; In -2.76 -0.25 -0.86; In 2.30 2.02 -0.22; O -1.62 -1.36 -2.49; O 0.84 3.09 0.81; O 1.80 1.59 -2.30; O 0.30 0.84 3.23; O 1.78 -1.15 -2.71", "imaginary_wavenumber_cm⁻¹": 109}, "end": {"hydrogen_is": "a hydroxyl", "hydrogen": [{"nearest_O_Å": 1.011, "next_O_Å": 1.57, "between_those_O_Å": 2.56, "nearest_O's_metals": "In at 2.12 Å (5 O), In at 2.18 Å (6 O), La at 2.78 Å (9 O)", "Bader_charge_e": 0.6}]}, "end_over_the_start_eV": {"r²SCAN": 0.73, "HSE06": 0.89, "DD-PBE0": 0.88, "HISS": 1.08}, "barrier_eV": {"r²SCAN": 0.95, "HSE06": 1.14, "DD-PBE0": 1.13, "HISS": 1.37}, "barrier's_range_across_methods": {"eV": 0.42, "percent_of_their_mean": 37}, "zero-point_change_eV": -0.06, "rates": {"100 °C": {"prefactor_THz": 74.0, "log10_of_the_rate_per_second": {"r²SCAN": 1.1, "HSE06": -1.5, "DD-PBE0": -1.4, "HISS": -4.7}, "range_in_decades": 5.7, "H's_rate_over_D's": 0.9}, "250 °C": {"prefactor_THz": 67.0, "log10_of_the_rate_per_second": {"r²SCAN": 4.7, "HSE06": 2.9, "DD-PBE0": 2.9, "HISS": 0.6}, "range_in_decades": 4.1, "H's_rate_over_D's": 0.9}, "400 °C": {"prefactor_THz": 67.0, "log10_of_the_rate_per_second": {"r²SCAN": 6.7, "HSE06": 5.3, "DD-PBE0": 5.4, "HISS": 3.6}, "range_in_decades": 3.2, "H's_rate_over_D's": 0.9}}, "notes": ["At the saddle, relaxing in HSE06 led to another structure, with a move of 0.5 Å, so that has no value.", "At the end, relaxing in HSE06 led to another structure, with a move of 0.6 Å, so that has no value."]}, {"hop": "the proton moves to another O", "saddles_on_the_way": 3, "at_the_highest": "H turns on its O", "H_moves_Å": [4.54], "film's_change": {"furthest_move": "O by 1.78 Å", "move_over_0.5_Å": "6 O and 1 In", "bonds_broken": "1 In–O and 3 La–O", "bonds_made": "4 In–O and 3 La–O"}, "saddle": {"its_unstable_mode_moves_most": "H", "hydrogen": [{"nearest_O_Å": 0.986, "next_O_Å": 1.7, "between_those_O_Å": 2.65, "nearest_O's_metals": "In at 2.23 Å (6 O), In at 2.41 Å (6 O), La at 2.57 Å (9 O)", "Bader_charge_e": 0.54}], "atoms_within_3.5_Å_of_the_moving_H_xyz": "H 0.00 0.00 0.00; O -0.85 0.29 -0.41; O 1.25 -0.97 0.61; In 0.69 -1.16 -1.58; La -0.59 0.56 2.13; In -2.31 -1.36 -0.04; O -1.11 -1.96 1.66; O 2.30 0.49 -1.59; O 1.28 1.98 1.61; In 2.68 0.83 0.56; O -0.11 0.06 -3.07; O -1.11 -2.43 -1.63; O -3.19 0.32 1.19; In 1.08 -2.92 1.53; O -1.36 3.07 0.87", "imaginary_wavenumber_cm⁻¹": 138}, "end": {"hydrogen_is": "a hydroxyl", "hydrogen": [{"nearest_O_Å": 0.976, "next_O_Å": 1.92, "between_those_O_Å": 2.86, "nearest_O's_metals": "In at 2.21 Å (6 O), In at 2.21 Å (6 O), La at 2.48 Å (9 O)", "Bader_charge_e": 0.59}]}, "end_over_the_start_eV": {"r²SCAN": 0.28, "HSE06": 0.57, "DD-PBE0": 0.55, "HISS": 0.81}, "barrier_eV": {"r²SCAN": 1.16, "HSE06": 1.42, "DD-PBE0": 1.41, "HISS": 1.71}, "barrier's_range_across_methods": {"eV": 0.55, "percent_of_their_mean": 39}, "zero-point_change_eV": -0.1, "rates": {"100 °C": {"prefactor_THz": 760.0, "log10_of_the_rate_per_second": {"r²SCAN": -0.7, "HSE06": -4.3, "DD-PBE0": -4.1, "HISS": -8.2}, "range_in_decades": 7.5, "H's_rate_over_D's": 0.9}, "250 °C": {"prefactor_THz": 620.0, "log10_of_the_rate_per_second": {"r²SCAN": 3.7, "HSE06": 1.1, "DD-PBE0": 1.2, "HISS": -1.7}, "range_in_decades": 5.3, "H's_rate_over_D's": 1.0}, "400 °C": {"prefactor_THz": 580.0, "log10_of_the_rate_per_second": {"r²SCAN": 6.1, "HSE06": 4.1, "DD-PBE0": 4.2, "HISS": 2.0}, "range_in_decades": 4.1, "H's_rate_over_D's": 1.0}}, "notes": ["At the saddle, relaxing in HSE06 led to another structure, with a move of 0.6 Å, so that has no value.", "At the end, relaxing in HSE06 led to another structure, with a move of 0.6 Å, so that has no value."]}]}, {"charge": "−1", "start": {"hydrogen_is": "H on metal", "hydrogen": [{"nearest_O_Å": 2.739, "its_metals": "In at 1.80 Å (4 O), In at 2.22 Å (4 O)", "Bader_charge_e": -0.44}]}, "search": "22 relaxations at neighbouring places, 17 NEBs and 24 saddles", "ionising": "It can give electrons to the conduction band, as it becomes a hydroxyl. In r²SCAN the lowest such way found has its top 0.93 eV over the start. That is only an upper bound, and has no rate, since the band lies well over its true edge at this k-point.", "hops": [{"hop": "H moves among the metals", "saddles_on_the_way": 1, "H_moves_Å": [2.3], "film's_change": {"furthest_move": "O by 1.85 Å", "move_over_0.5_Å": "6 O", "bonds_broken": "4 In–O and 2 La–O", "bonds_made": "4 In–O and 1 La–O"}, "saddle": {"its_unstable_mode_moves_most": "H", "hydrogen": [{"nearest_O_Å": 2.554, "its_metals": "In at 2.12 Å (5 O), In at 2.24 Å (5 O), La at 2.57 Å (6 O)", "Bader_charge_e": -0.53}], "atoms_within_3.5_Å_of_the_moving_H_xyz": "H 0.00 0.00 0.00; In -0.15 1.38 -1.61; In 0.53 1.02 1.92; O 0.60 2.46 0.35; La 0.69 -2.21 1.12; O 2.26 -0.35 1.22; O -1.76 -1.88 0.52; O -1.88 0.17 -1.93; O 1.87 0.95 -1.93; In -1.37 -1.81 -1.73; O 0.13 -0.75 2.90; O -2.63 1.39 0.89; O 0.18 -3.22 -1.26; La 3.06 1.65 -0.09", "imaginary_wavenumber_cm⁻¹": 146}, "end": {"hydrogen_is": "H on metal", "hydrogen": [{"nearest_O_Å": 2.612, "its_metals": "In at 1.90 Å (5 O), In at 2.21 Å (5 O), La at 2.62 Å (6 O)", "Bader_charge_e": -0.5}]}, "end_over_the_start_eV": {"r²SCAN": -0.38, "HSE06": -0.42, "DD-PBE0": -0.42, "HISS": -0.46}, "barrier_eV": {"r²SCAN": 0.34, "HSE06": 0.43, "DD-PBE0": 0.43, "HISS": 0.56, "HSE06, relaxed": 0.4}, "barrier's_range_across_methods": {"eV": 0.22, "percent_of_their_mean": 51}, "zero-point_change_eV": -0.06, "rates": {"100 °C": {"prefactor_THz": 34.0, "log10_of_the_rate_per_second": {"r²SCAN": 9.0, "HSE06": 7.7, "DD-PBE0": 7.7, "HISS": 6.0, "HSE06, relaxed": 8.1}, "range_in_decades": 3.0, "H's_rate_over_D's": 1.3}, "250 °C": {"prefactor_THz": 25.0, "log10_of_the_rate_per_second": {"r²SCAN": 10.2, "HSE06": 9.2, "DD-PBE0": 9.3, "HISS": 8.0, "HSE06, relaxed": 9.5}, "range_in_decades": 2.1, "H's_rate_over_D's": 1.2}, "400 °C": {"prefactor_THz": 21.0, "log10_of_the_rate_per_second": {"r²SCAN": 10.8, "HSE06": 10.1, "DD-PBE0": 10.1, "HISS": 9.2, "HSE06, relaxed": 10.3}, "range_in_decades": 1.7, "H's_rate_over_D's": 1.2}}, "notes": ["At the end, relaxing in HSE06 led to another structure, with a move of 0.6 Å, so that has no value."]}, {"hop": "from H on metal to a hydroxyl", "saddles_on_the_way": 1, "H_moves_Å": [2.74], "film's_change": {"furthest_move": "O by 0.45 Å", "bonds_broken": "1 La–O", "bonds_made": "1 La–O"}, "saddle": {"its_unstable_mode_moves_most": "H", "hydrogen": [{"nearest_O_Å": 1.432, "next_O_Å": 2.71, "between_those_O_Å": 2.77, "nearest_O's_metals": "In at 2.11 Å (6 O), In at 2.15 Å (6 O), In at 2.24 Å (6 O)", "its_metals": "In at 1.91 Å (4 O), In at 2.31 Å (6 O), La at 2.63 Å (6 O)", "Bader_charge_e": -0.11}], "atoms_within_3.5_Å_of_the_moving_H_xyz": "H 0.00 0.00 0.00; O 0.11 1.42 0.16; In -0.23 -1.29 1.38; In -1.98 1.16 0.22; La 2.44 -0.78 -0.60; In -0.84 -0.82 -2.42; O -1.28 0.43 2.35; In 0.54 1.69 2.25; O 1.32 -0.39 2.56; O -2.23 0.61 -1.86; O 1.12 -1.39 -2.47; O 2.82 1.36 0.68; O 1.97 1.60 -2.04; O 1.59 -2.83 0.53; In 1.71 2.91 -0.37; O -3.31 -0.92 0.33", "imaginary_wavenumber_cm⁻¹": 1203}, "end": {"hydrogen_is": "a hydroxyl", "hydrogen": [{"nearest_O_Å": 0.974, "next_O_Å": 1.96, "between_those_O_Å": 2.73, "nearest_O's_metals": "In at 2.16 Å (6 O), In at 2.20 Å (7 O), In at 2.33 Å (6 O)", "Bader_charge_e": 0.57}], "trapped_electrons": {"of_the_highest_filled_level": "In with 3 O has 28% (and gains 0.91 e), In with 4 O has 6% (and gains 0.20 e)", "closest_of_those_metals": "In–In at 3.56 Å, against 4.12 in the perfect film"}}, "end_over_the_start_eV": {"r²SCAN": 0.15, "HSE06": 0.09, "DD-PBE0": 0.09, "HISS": 0.25, "HSE06, relaxed": 0.09}, "barrier_eV": {"r²SCAN": 1.04, "HSE06": 1.07, "DD-PBE0": 1.07, "HISS": 1.27, "HSE06, relaxed": 1.08}, "barrier's_range_across_methods": {"eV": 0.23, "percent_of_their_mean": 21}, "zero-point_change_eV": -0.04, "rates": {"100 °C": {"prefactor_THz": 45.0, "log10_of_the_rate_per_second": {"r²SCAN": -0.4, "HSE06": -0.7, "DD-PBE0": -0.9, "HISS": -3.5, "HSE06, relaxed": -0.9}, "range_in_decades": 3.1, "H's_rate_over_D's": 2.8}, "250 °C": {"prefactor_THz": 20.0, "log10_of_the_rate_per_second": {"r²SCAN": 3.3, "HSE06": 3.0, "DD-PBE0": 3.0, "HISS": 1.1, "HSE06, relaxed": 2.9}, "range_in_decades": 2.2, "H's_rate_over_D's": 1.9}, "400 °C": {"prefactor_THz": 15.0, "log10_of_the_rate_per_second": {"r²SCAN": 5.4, "HSE06": 5.2, "DD-PBE0": 5.1, "HISS": 3.7, "HSE06, relaxed": 5.1}, "range_in_decades": 1.7, "H's_rate_over_D's": 1.7}}}]}], "note_on_the_runs": "A run of rough relaxations has up to four, with the time of all and the steps of the longest.", "run_times": ["rough r²SCAN relaxations of a search, in our DFT code, 10 runs (151 atoms): 212 to 1,432 s each on 4 vCPUs (AMD EPYC, Intel Xeon).", "rough r²SCAN bands, with their saddles and descents, in our DFT code, 42 runs (151 atoms): 215 to 6,892 s each on 4 vCPUs (AMD EPYC, Intel Xeon).", "r²SCAN saddle search and single point, in our DFT code, 6 runs (151 atoms): 186 to 724 s each on 8 vCPUs (AMD EPYC, Intel Xeon).", "single points in HSE06, DD-PBE0, HISS, with the search for lower states, in our DFT code, 10 runs (151 atoms): 609 to 2,403 s each on 16 vCPUs (AMD EPYC, Intel Xeon).", "HSE06 saddle search and single point, in our DFT code, 5 runs (151 atoms): 906 to 2,732 s each on 16 vCPUs (AMD EPYC, Intel Xeon).", "r²SCAN relaxation and single point, in our DFT code, 5 runs (151 atoms): 154 to 565 s each on 8 vCPUs (AMD EPYC, Intel Xeon).", "HSE06 relaxation and single point, in our DFT code, 5 runs (151 atoms): 396 to 1,039 s each on 16 vCPUs (AMD EPYC, Intel Xeon).", "the whole cell's rough r²SCAN force constants, by finite differences, in our DFT code, 10 runs (151 atoms): 171 to 217 s each on one H100.", "single points in r²SCAN, HSE06, DD-PBE0, HISS, with the search for lower states, in our DFT code, 6 runs (151 atoms): 39 to 63 s each on one H100."]}